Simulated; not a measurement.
{"formula": "Cs2TiI2Br4", "space_group": "I4/mmm", "property": "effective masses", "method": {"name": "r²SCAN+rVV10 without spin–orbit coupling or phonons, as the bare bands' conductivity masses, averaged over each edge's carriers at 300 K", "program": "The DFT code and BoltzTraP2 26.3.1", "known_error": "In our tests against HSE06 with spin–orbit coupling, r²SCAN's mean masses were 8% off for the electrons of 12 semiconductors and 13% off for the holes of nine, which were mostly too light."}, "notes": ["A carrier's mass is the harmonic mean over directions.", "The distance to the next band is the least at one k-point, among the states within 0.1 eV of the edge.", "Spin–orbit coupling on its heavy atoms can change the masses markedly.", "Spin–orbit coupling splits a degenerate valence top, and can make the holes' density-of-states mass lighter.", "Coordinates of k are in the reciprocal axes of the conventional cell.", "The remaining notes are on the crystal's structure and ground state.", "The gap of a halide in r²SCAN+rVV10 is typically 25 to 35% too narrow, by our tests.", "With spin–orbit coupling a gap in r²SCAN+rVV10 is usually too narrow, so it needn't be nearer the real one than the gap without."], "structure": {"cell": {"a": 7.8, "c": 10.711}, "sites": [["Cs", "4d", 0, 0.5, 0.25], ["Ti", "2a", 0, 0, 0], ["I", "4e", 0, 0, 0.2591], ["Br", "8h", 0.2276, 0.2276, 0]], "relaxed_in": "r²SCAN+rVV10", "starting_structure": "a calculated one from the Alexandria database"}, "values": {"electron_mass_mₑ": 2.6, "electron_masses_by_direction_mₑ": {"in the ab plane": 3.4, "along c": 1.7}, "electron_density_of_states_mass_mₑ": 5.1, "effective_density_of_conduction_states_at_300_K_per_cm3": 2.9e+20, "conduction_bottom_at": "zone-boundary point k = (0.5, 0.5, 0)", "distance_to_the_next_conduction_band_eV": 0.0, "hole_mass_mₑ": 1.2, "hole_masses_by_direction_mₑ": {"in the ab plane": 1.8, "along c": 0.78}, "hole_density_of_states_mass_mₑ": 2.8, "effective_density_of_valence_states_at_300_K_per_cm3": 1.2e+20, "valence_top_at": "Γ", "distance_to_the_next_valence_band_eV": 0.0}, "ground_state": {"method": "r²SCAN+rVV10", "program": "dft", "energy_above_hull_meV_per_atom": 6, "magnetic_order": "none"}, "notes_on_the_results": {"notes": ["Two bands meet at the valence top, to within 5 meV."]}, "run_times": {"this_property": ["r²SCAN+rVV10 single point with band energies (9 atoms, 3×3×3 k-mesh, bands at 27 k-points): 17 s on 4 vCPUs (Intel Xeon).", "r²SCAN+rVV10 single point with band energies, 4 runs (9 atoms, 3×3×3 k-mesh): from 9 s (bands at 148 k-points) to 21 s (bands at 320 k-points) on 16 vCPUs, summing to 59 s.", "BoltzTraP2, band interpolation and Boltzmann transport (9 atoms, 8 bands, 399 irreducible k-points): 5 s on 4 vCPUs (AMD EPYC).", "Together these used 17 vCPU-minutes."]}}